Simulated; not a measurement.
{"material": "HfO2 with Ce on 9.38% of the cation sites, stress-free", "wanted": "its permittivity, stiffness and piezoelectric constants", "series": ["Fluorite oxides with 3 Ce on cation sites, in a cell of 32 formula units, stress-free: the host changes", "HfO2 with 3 X on cation sites, in a cell of 32 formula units, stress-free: the element X changes", "HfO2 with n Ce on cation sites, in a cell of 32 formula units, stress-free: the number n changes"], "method": "Plane-wave PAW DFT in our DFT code, at 0 K, in a neutral periodic cell of 32 formula units, Hf29Ce3O64, with a smooth cutoff centred at 570 eV (510 in HSE06). Structures were searched with the learned potential PET-MAD, and relaxed on the forces of r²SCAN+rVV10. The cations are in one fixed quasi-random arrangement. The search for the tetragonal phase leans against forms in which Hf and Zr lose their eighth bond, so such a form can lie lower. The cell's edges are relaxed and its angles held, but for the monoclinic one. Values in r²SCAN, PBEsol, LDA and HSE06 are each relaxed again in that functional, on its own lattice. Gaps are between the last filled and the first empty level on four k-points that include Γ, after a search for lower electronic states. Optical permittivities and Born charges are by perturbation theory, on k-points that our DFT code refines. The ions' harmonic response, the stiffness and the Berry phases are by finite differences on the k-point (¼, ¼, ¼), and in HSE06 on those four points.", "definitions": "Permittivities are relative and at fixed strain, stiffnesses are at fixed field, and piezoelectric constants are the proper ones. All are those of one domain, with no part from moving walls, hopping defects or a change of phase. Axes 1, 2 and 3 are x, y and z, which lie along or near each cell's a, b and c. In the polar phase a is the long axis, and c points along the polarisation as counted from the fluorite structure. The tetragonal phase has a cell like the fluorite's, and its fourfold axis is that of its largest shift, which is usually a. d33f is along c, with the plane across it clamped. A mean is a third of the trace. The effective polar frequency is that at which one vibration with all the Born charges' strength would give the ions' part of the permittivity. The shifts are means along axis 3, for a field or a strain along it, and linearity is tested only there. Coordinations are Hoppe's effective ones.", "known_errors": ["Mean errors of r²SCAN+rVV10 against measurements at room temperature, with marks that were set beforehand: monoclinic and polar fluorites' static permittivity, 17% on 4 values (mark 25%); bulk yttria-stabilised zirconia's static permittivity, 21% on 4 values (mark 20%) and 44% on 1 change with doping, which misses; doped tetragonal and cubic films' static permittivity, 41% on 6 values (mark 25%), which misses; yttria-stabilised zirconia's optical permittivity, 9% on 1 value (mark 10%).", "For HfO2 and its alloys alone, the sizes were off by these amounts: static permittivity −31 to +145% (8 values).", "For ZrO2 and its alloys alone, the sizes were off by these amounts: static permittivity −11 to +27% (6 values); optical permittivity +9% (1 value).", "Laboratories differ by up to about half on these permittivities. Stiffnesses, piezoelectric constants, strained films and uncompensated vacancies weren't checked against measurements.", "Against denser k-meshes, in one or two doped cells, the semilocal permittivities, stiffnesses and e33 moved by 0.2% at most, and the shears' e by under 2%, but the one k-point splits tetragonal HfO2's two equal principal values by up to 6%.", "In 16 polar cells VASP, along our DFT code's patterns of shifts, differed on average by 2.9% in the ions' part of ε33, 3.7% in e33 and 0.6% in C33.", "In 3 doped hafnias, the standard deviation between two or three quasi-random arrangements was 0 to 2% in the monoclinic phase's mean static permittivity, 1 to 5% in the polar one's, 18 to 39% in the tetragonal one's and 7 to 43% in e33.", "In 5 doped zirconias, the standard deviation between two or three quasi-random arrangements was 0 to 1% in the monoclinic phase's mean static permittivity, 1 to 10% in the polar one's, 2 to 7% in the tetragonal one's and 3 to 32% in e33."], "doubts": ["Some of these results are doubtful; see the notes after them."], "phases": {"polar orthorhombic (Pca2₁)": {"mean_static_permittivity": {"r²SCAN+rVV10": 22.9, "r²SCAN": 23.6, "PBEsol": 24.4, "LDA": 23.2, "HSE06": 22.7}, "static_permittivity_11_22_33": {"r²SCAN+rVV10": [20.2, 24.4, 24.1], "r²SCAN": [20.7, 25.4, 24.8], "PBEsol": [21.5, 26.4, 25.2], "LDA": [20.5, 25.1, 23.9], "HSE06": [19.7, 24.2, 24.2]}, "mean_optical_permittivity": {"r²SCAN+rVV10": 4.95, "r²SCAN": 4.93, "PBEsol": 5.41, "LDA": 5.43, "HSE06": 4.53}, "e33_C_per_m2": {"r²SCAN+rVV10": -1.55, "r²SCAN": -1.4, "PBEsol": -1.46, "LDA": -1.6, "HSE06": -1.41}, "e31_C_per_m2": {"r²SCAN+rVV10": -1.52, "r²SCAN": -1.8, "PBEsol": -1.44, "LDA": -1.15, "HSE06": -1.85}, "e32_C_per_m2": {"r²SCAN+rVV10": -1.4, "r²SCAN": -1.4, "PBEsol": -1.33, "LDA": -1.27, "HSE06": -1.39}, "e15_C_per_m2": {"r²SCAN+rVV10": -0.19, "r²SCAN": -0.26, "PBEsol": -0.17, "LDA": -0.09, "HSE06": -0.29}, "e24_C_per_m2": {"r²SCAN+rVV10": 0.65, "r²SCAN": 0.63, "PBEsol": 0.69, "LDA": 0.73, "HSE06": 0.55}, "d33_pm_per_V": {"r²SCAN+rVV10": -2.7, "r²SCAN": -2.0, "PBEsol": -2.6, "LDA": -3.2, "HSE06": -2.0}, "d31_pm_per_V": {"r²SCAN+rVV10": -2.4, "r²SCAN": -3.7, "PBEsol": -2.4, "LDA": -1.0, "HSE06": -4.0}, "d32_pm_per_V": {"r²SCAN+rVV10": -1.6, "r²SCAN": -1.5, "PBEsol": -1.6, "LDA": -1.5, "HSE06": -1.3}, "d15_pm_per_V": {"r²SCAN+rVV10": -2.1, "r²SCAN": -3.1, "PBEsol": -2.1, "LDA": -1.0, "HSE06": -3.5}, "d24_pm_per_V": {"r²SCAN+rVV10": 7.1, "r²SCAN": 7.0, "PBEsol": 8.1, "LDA": 8.2, "HSE06": 5.9}, "d33f_pm_per_V": {"r²SCAN+rVV10": -4.0, "r²SCAN": -3.58, "PBEsol": -3.9, "LDA": -4.12, "HSE06": -3.51}, "C11_C22_C33_GPa": {"r²SCAN+rVV10": [385, 403, 393], "r²SCAN": [360, 401, 395], "PBEsol": [368, 386, 379], "LDA": [405, 406, 394], "HSE06": [356, 411, 405]}, "C23_C13_C12_GPa": {"r²SCAN+rVV10": [138, 122, 154], "r²SCAN": [137, 112, 143], "PBEsol": [136, 121, 150], "LDA": [146, 139, 169], "HSE06": [137, 108, 141]}, "C44_C55_C66_GPa": {"r²SCAN+rVV10": [93, 90, 129], "r²SCAN": [91, 83, 123], "PBEsol": [86, 83, 121], "LDA": [91, 92, 130], "HSE06": [93, 82, 123]}, "Hill_bulk_and_shear_moduli_GPa": {"r²SCAN+rVV10": [223, 112], "r²SCAN": [215, 109], "PBEsol": [216, 105], "LDA": [234, 111], "HSE06": [215, 110]}, "gap_eV": {"r²SCAN+rVV10": 2.35, "r²SCAN": 2.3, "PBEsol": 2.06, "LDA": 2.12, "HSE06": 4.07}, "lattice_constants_A": {"r²SCAN+rVV10": [5.261, 5.06, 5.09], "r²SCAN": [5.278, 5.072, 5.106], "PBEsol": [5.256, 5.059, 5.087], "LDA": [5.208, 5.019, 5.045], "HSE06": [5.275, 5.072, 5.103]}, "what_explains_them_in_r²SCAN+rVV10": {"volume_per_cation_site_A3": 33.87, "density_g_per_cm3": 10.142, "by_element": {"Ce": {"coordination": 6.7, "bond_A": 2.264, "bader_charge_e": 2.41, "mean_born_charge_e": 5.47, "shift_against_O_pm_per_MV_per_cm": 1.04, "shift_against_O_pm_per_percent_of_strain": -1.71}, "Hf": {"coordination": 6.8, "bond_A": 2.135, "bader_charge_e": 2.73, "mean_born_charge_e": 5.25, "shift_against_O_pm_per_MV_per_cm": 0.76, "shift_against_O_pm_per_percent_of_strain": -1.05}, "O": {"coordination": 3.4, "bond_A": 2.142, "bader_charge_e": -1.35, "mean_born_charge_e": -2.64}}, "largest_shear_stress_that_the_held_shape_leaves_GPa": 0.9, "anions'_mean_polar_shift_A": 0.273, "effective_polar_frequency_per_cm": 298, "ions'_part_of_the_permittivity_33": {"linear": 19.2, "between fields of ±1 MV/cm": 19.2}, "with_the_ions_clamped": {"e33_C_per_m2": 0.62, "C33_GPa": 441}, "ions'_part_of_e33_C_per_m2": {"linear": -2.17, "between strains of ±0.5%": -2.17}}}, "tetragonal (P4₂/nmc)": {"mean_static_permittivity": {"r²SCAN+rVV10": 63.7, "r²SCAN": 92.9, "PBEsol": 64.7, "LDA": 46.1, "HSE06": 70.2}, "static_permittivity's_principal_values": {"r²SCAN+rVV10": [19.5, 79.3, 92.3], "r²SCAN": [19.4, 122.5, 136.8], "PBEsol": [21.2, 77.9, 94.9], "LDA": [21.9, 50.0, 66.5], "HSE06": [19.5, 90.1, 101.1]}, "mean_optical_permittivity": {"r²SCAN+rVV10": 5.0, "r²SCAN": 4.97, "PBEsol": 5.48, "LDA": 5.51, "HSE06": 4.59}, "Hill_bulk_and_shear_moduli_GPa": {"r²SCAN+rVV10": [202, 68]}, "gap_eV": {"r²SCAN+rVV10": 2.61, "r²SCAN": 2.56, "PBEsol": 2.3, "LDA": 2.36, "HSE06": 4.24}, "lattice_constants_A": {"r²SCAN+rVV10": [5.195, 5.082, 5.089], "r²SCAN": [5.225, 5.095, 5.099], "PBEsol": [5.181, 5.078, 5.087], "LDA": [5.113, 5.037, 5.049], "HSE06": [5.209, 5.09, 5.095]}, "share_of_Hf_and_Zr_with_eight_bonds_of_those_that_vacancies_allow": {"r²SCAN+rVV10": 1.0, "r²SCAN": 1.0, "PBEsol": 1.0, "LDA": 1.0, "HSE06": 1.0}, "what_explains_them_in_r²SCAN+rVV10": {"volume_per_cation_site_A3": 33.59, "density_g_per_cm3": 10.228, "by_element": {"Ce": {"coordination": 7.7, "bond_A": 2.299, "bader_charge_e": 2.42, "mean_born_charge_e": 5.36, "shift_against_O_pm_per_MV_per_cm": 1.9}, "Hf": {"coordination": 6.6, "bond_A": 2.143, "bader_charge_e": 2.74, "mean_born_charge_e": 5.32, "shift_against_O_pm_per_MV_per_cm": 3.16}, "O": {"coordination": 3.4, "bond_A": 2.157, "bader_charge_e": -1.35, "mean_born_charge_e": -2.66}}, "anions'_mean_tetragonal_shift_along_a_b_c_A": [0.25, 0.02, 0.06], "effective_polar_frequency_per_cm": 165, "ions'_part_of_the_permittivity_33": {"linear": 74.2, "between fields of ±1 MV/cm": 74.3}}}, "monoclinic (P2₁/c)": {"mean_static_permittivity": {"r²SCAN+rVV10": 18.7, "r²SCAN": 19.1, "PBEsol": 19.6, "LDA": 18.8, "HSE06": 18.3}, "static_permittivity's_principal_values": {"r²SCAN+rVV10": [15.7, 19.3, 21.1], "r²SCAN": [16.2, 19.6, 21.6], "PBEsol": [16.6, 20.1, 22.3], "LDA": [15.7, 19.3, 21.4], "HSE06": [15.7, 18.6, 20.5]}, "mean_optical_permittivity": {"r²SCAN+rVV10": 4.78, "r²SCAN": 4.74, "PBEsol": 5.18, "LDA": 5.22, "HSE06": 4.36}, "Hill_bulk_and_shear_moduli_GPa": {"r²SCAN+rVV10": [170, 91]}, "gap_eV": {"r²SCAN+rVV10": 2.44, "r²SCAN": 2.39, "PBEsol": 2.15, "LDA": 2.22, "HSE06": 4.17}, "lattice_constants_A": {"r²SCAN+rVV10": [5.3, 5.139, 5.215], "r²SCAN": [5.346, 5.165, 5.206], "PBEsol": [5.314, 5.146, 5.204], "LDA": [5.252, 5.098, 5.172], "HSE06": [5.348, 5.172, 5.196]}, "what_explains_them_in_r²SCAN+rVV10": {"angles_deg": [90.0, 90.0, 99.0], "volume_per_cation_site_A3": 35.07, "density_g_per_cm3": 9.796, "by_element": {"Ce": {"coordination": 6.7, "bond_A": 2.248, "bader_charge_e": 2.41, "mean_born_charge_e": 5.46, "shift_against_O_pm_per_MV_per_cm": 0.59}, "Hf": {"coordination": 6.7, "bond_A": 2.131, "bader_charge_e": 2.72, "mean_born_charge_e": 5.19, "shift_against_O_pm_per_MV_per_cm": 0.53}, "O": {"coordination": 3.4, "bond_A": 2.14, "bader_charge_e": -1.35, "mean_born_charge_e": -2.61}}, "largest_shear_stress_that_the_held_shape_leaves_GPa": 0.2, "effective_polar_frequency_per_cm": 333, "ions'_part_of_the_permittivity_33": {"linear": 14.4, "between fields of ±1 MV/cm": 14.4}}}}, "changes": {"from": "HfO2, stress-free", "the polar phase's mean static permittivity": {"r²SCAN+rVV10": 2.0, "r²SCAN": 2.0, "PBEsol": 2.1, "LDA": 2.1, "HSE06": 1.9, "methods_agree_on_the_sign": "yes"}, "the polar phase's e33, in C/m²": {"r²SCAN+rVV10": -0.15, "r²SCAN": -0.13, "PBEsol": -0.12, "LDA": -0.13, "HSE06": -0.11, "methods_agree_on_the_sign": "yes"}, "the polar phase's d33 with its plane clamped, in pm/V": {"r²SCAN+rVV10": -0.58, "r²SCAN": -0.48, "PBEsol": -0.48, "LDA": -0.48, "HSE06": -0.4, "methods_agree_on_the_sign": "yes"}, "the tetragonal phase's mean static permittivity": {"r²SCAN+rVV10": -15.9, "r²SCAN": -29.2, "PBEsol": -20.7, "LDA": -10.1, "HSE06": -11.1, "methods_agree_on_the_sign": "yes"}, "the monoclinic phase's mean static permittivity": {"r²SCAN+rVV10": 1.4, "r²SCAN": 1.5, "PBEsol": 1.4, "LDA": 1.3, "HSE06": 1.3, "methods_agree_on_the_sign": "yes"}}, "r²SCAN+rVV10_structure_of_the_polar_phase": {"cell_A": [[10.522, 0.0, 0.0], [0.0, 10.12, 0.0], [0.0, 0.0, 10.18]], "fractional_positions": {"Ce": "0.9896 0.9989 0.9951; 0.7603 0.4984 0.7469; 0.4894 0.4972 0.4949", "Hf": "0.9846 0.9906 0.5010; 0.0179 0.7561 0.7480; 0.0172 0.7563 0.2493; 0.9840 0.4892 0.0028; 0.9860 0.4906 0.4966; 0.0169 0.2617 0.7481; 0.0157 0.2597 0.2545; 0.7631 0.9907 0.7486; 0.7676 0.9894 0.2522; 0.7342 0.7615 0.0063; 0.7353 0.7632 0.5005; 0.7667 0.4898 0.2493; 0.7313 0.2594 0.9993; 0.7350 0.2506 0.4960; 0.4814 0.9922 0.0022; 0.4825 0.9890 0.5009; 0.5150 0.7634 0.7580; 0.5161 0.7613 0.2481; 0.4834 0.4917 0.0017; 0.5135 0.2536 0.7492; 0.5151 0.2537 0.2472; 0.2661 0.9900 0.7499; 0.2660 0.9904 0.2519; 0.2347 0.7538 0.9992; 0.2313 0.7594 0.5001; 0.2666 0.4894 0.7516; 0.2637 0.4905 0.2483; 0.2355 0.2617 0.0015; 0.2342 0.2565 0.5007", "O": "0.8630 0.8537 0.8721; 0.8832 0.8530 0.6249; 0.8681 0.8539 0.3759; 0.8786 0.8496 0.1301; 0.9388 0.5924 0.8256; 0.8232 0.5923 0.5554; 0.9343 0.5867 0.3139; 0.8149 0.5882 0.0687; 0.8728 0.3472 0.8795; 0.8876 0.3519 0.6194; 0.8668 0.3543 0.3747; 0.8829 0.3559 0.1277; 0.9286 0.0908 0.8012; 0.8138 0.0828 0.5630; 0.9339 0.0892 0.3201; 0.8107 0.0939 0.0758; 0.6152 0.9002 0.8795; 0.6310 0.8953 0.6272; 0.6171 0.8910 0.3779; 0.6320 0.8961 0.1289; 0.6786 0.6701 0.8340; 0.5829 0.6588 0.5932; 0.6754 0.6521 0.3301; 0.5669 0.6603 0.0738; 0.6078 0.3862 0.8785; 0.6344 0.3764 0.6229; 0.6221 0.3837 0.3675; 0.6330 0.3945 0.1236; 0.6819 0.1581 0.8208; 0.5653 0.1536 0.5699; 0.6808 0.1536 0.3198; 0.5638 0.1598 0.0698; 0.3664 0.8557 0.8769; 0.3837 0.8540 0.6264; 0.3658 0.8530 0.3756; 0.3848 0.8555 0.1249; 0.4351 0.5894 0.8214; 0.3141 0.5947 0.5754; 0.4268 0.5932 0.3058; 0.3146 0.5864 0.0664; 0.3647 0.3550 0.8754; 0.3769 0.3473 0.6280; 0.3636 0.3513 0.3698; 0.3833 0.3549 0.1241; 0.4294 0.0890 0.8218; 0.3154 0.0869 0.5706; 0.4334 0.0866 0.3203; 0.3138 0.0903 0.0723; 0.1229 0.8853 0.8690; 0.1329 0.8945 0.6238; 0.1156 0.8933 0.3753; 0.1408 0.8856 0.1292; 0.1844 0.6564 0.8200; 0.0667 0.6590 0.5706; 0.1810 0.6563 0.3241; 0.0664 0.6593 0.0700; 0.1182 0.3938 0.8758; 0.1337 0.3943 0.6252; 0.1177 0.3926 0.3756; 0.1328 0.3982 0.1256; 0.1760 0.1520 0.8291; 0.0678 0.1591 0.5694; 0.1826 0.1572 0.3221; 0.0694 0.1719 0.0784"}}, "notes_on_the_results": {"doubts": ["The methods disagree widely on the tetragonal phase's mean static permittivity: from 46.1 to 92.9."]}, "run_times": ["one phase's search with PET-MAD, and its r²SCAN+rVV10 relaxations in our DFT code, 3 runs (96 atoms): 236 to 318 s each on 4 vCPUs (AMD EPYC).", "one phase's search with PET-MAD, and its r²SCAN+rVV10 relaxations in our DFT code, 3 runs (96 atoms): 176 to 309 s each on 8 vCPUs (AMD EPYC).", "r²SCAN+rVV10 relaxations and responses to fields and strains, for 3 phases, in our DFT code (96 atoms): 5,766 s on 8 vCPUs (AMD EPYC).", "the phases relaxed again in r²SCAN, in our DFT code, with steps from PET-MAD (96 atoms): 258 s on 4 vCPUs (AMD EPYC).", "r²SCAN relaxations and responses to fields and strains, for 3 phases, in our DFT code (96 atoms): 3,355 s on 8 vCPUs (AMD EPYC).", "the phases relaxed again in PBEsol, in our DFT code, with steps from PET-MAD (96 atoms): 246 s on 4 vCPUs (AMD EPYC).", "PBEsol relaxations and responses to fields and strains, for 3 phases, in our DFT code (96 atoms): 2,459 s on 8 vCPUs (AMD EPYC).", "the phases relaxed again in LDA, in our DFT code, with steps from PET-MAD (96 atoms): 201 s on 4 vCPUs (AMD EPYC).", "LDA relaxations and responses to fields and strains, for 3 phases, in our DFT code (96 atoms): 2,246 s on 8 vCPUs (AMD EPYC).", "HSE06 relaxations and responses to fields and strains, for 3 phases, in our DFT code (96 atoms): 590 s on one H200."]}